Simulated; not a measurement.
{"formula": "LaY2P3", "space_group": "Immm", "property": "band gap", "method": {"name": "HSE06, without phonons or spin–orbit coupling", "program": "dft", "known_error": "In our tests HSE06 closed several narrow gaps, of up to 0.3 eV, and an optical one of 0.75 eV. A zero can also be false where the real crystal has a lower symmetry."}, "structure": {"cell": {"a": 4.106, "b": 5.834, "c": 12.337}, "sites": [["La", "2a", 0, 0, 0], ["Y", "4i", 0, 0, 0.3339], ["P", "2d", 0.5, 0, 0.5], ["P", "4j", 0.5, 0, 0.1743]], "relaxed_in": "r²SCAN", "starting_structure": "a calculated one from the Alexandria database"}, "values": {"band_gap_eV": 0.0}, "ground_state": {"method": "r²SCAN", "program": "dft", "energy_above_hull_meV_per_atom": 27, "band_gap_eV": 0.0, "magnetic_order": "none"}, "notes_on_the_results": {"notes": ["The valence and conduction bands overlap, by at least 0.16 eV."]}, "run_times": {"this_property": ["HSE06 single point with band energies (6 atoms, 135 k-points, bands at 5 k-points): 17 s on 16 vCPUs (Intel Xeon)."]}}